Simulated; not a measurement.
{"formula": "Ti3Zn", "space_group": "Pm-3m", "property": "Bader charges", "method": {"name": "r²SCAN, with Bader's analysis of the density", "program": "our DFT code", "known_error": "In our tests on over 100 crystals, our DFT code's and VASP's mean charges of an element differed by 0.01 e in the median, and by about 0.3 e at most, in perchlorates, where our DFT code's match a calculation with all the electrons."}, "notes": ["A Bader charge is not an oxidation state: in a salt it's usually smaller, and in an alloy it also counts how the atoms share the space.", "Our own script averages the atoms' charges, and gives any maximum of the density on a bond between two like atoms of a non-metal or metalloid to those atoms.", "Electrons between the atoms, as in an electride, count as an atom's unless the density has a maximum there.", "The remaining notes are on the crystal's structure and ground state.", "r²SCAN can give a metal moments that are too large, or that the real one lacks, and can choose the wrong order."], "caution": "The crystal's structure or ground state is in some doubt; see the notes after the results.", "structure": {"cell": {"a": 4.011}, "sites": [["Ti", "3c", 0, 0.5, 0.5], ["Zn", "1a", 0, 0, 0]], "relaxed_in": "r²SCAN", "starting_structure": "a calculated one from the Materials Project"}, "values": {"mean_charges_e": {"Ti": 0.54, "Zn": -1.61}, "mean_basin_volumes_Å3": {"Ti": 14.3, "Zn": 21.6}}, "ground_state": {"method": "r²SCAN", "program": "our DFT code", "energy_above_hull_meV_per_atom": 22, "magnetic_order": "antiferromagnetic"}, "notes_on_the_results": {"notes": ["The remaining notes are on the crystal's structure and ground state.", "Another structure of this formula, one built by analogy with a form of Ti₃Hg, in space group Pm-3n, lies 12 meV per atom below the crystal.", "In its magnetic order, a distortion strains the crystal by up to 0.4%, which is averaged out in the structure that is given."]}, "run_times": {"this_property": ["Our DFT code, r²SCAN single point with Bader charges (8 atoms, 1,728 k-points, spin-polarised): 41 s on 16 vCPUs (Intel Xeon)."]}}